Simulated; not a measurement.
{"formula": "Cs2MoBr5Cl", "space_group": "Fmm2", "property": "magnetic ordering temperature, exchange couplings and magnons", "method": {"name": "r²SCAN+U+rVV10 (U = 2.7 eV on Mo) fit to collinear orders' energies, with a classical Monte Carlo", "program": "The DFT code and UppASD 6.0.2", "known_error": "On oxides and fluorides with a U it was mostly too low, and came within a quarter of the measured ordering temperature for 7 of 9 in our first test but only 1 of 11 in a second, where it gave 0.1 to 2 times the measured one, and it was far too high for a ferromagnetic iodide."}, "notes": ["The couplings are from the energies of collinear orders, with the relaxed crystal held. 11 runs were made, in cells of up to 36 atoms. The k-meshes have 16 to 36 points.", "The magnons are from linear spin-wave theory without anisotropy.", "The Curie–Weiss temperature is much rougher than an ordering temperature, and can have the wrong sign where couplings compete.", "A coupling's neighbours are the number of such pairs that an atom of its first site has, on average.", "With the same couplings, quantum spins S would have mean-field and Curie–Weiss temperatures (S + 1)/S times as large as these classical ones.", "With a U the couplings and magnons may still be too strong. Classical spins order too low, which can hide that in the temperature.", "The remaining notes are on the crystal's structure and ground state.", "r²SCAN+U+rVV10 can choose the wrong magnetic order, or give one to a crystal that really has none.", "With a U, an order of the d orbitals can distort a crystal far more than it really does."], "caution": "The crystal's structure or ground state is in some doubt; see the notes after the results.", "structure": {"cell": {"a": 10.438, "b": 10.919, "c": 10.472}, "sites": [["Cs", "8b", 0.25, 0.25, 0], ["Mo", "4a", 0, 0, 0.2486], ["Br", "4a", 0, 0, 0.4918], ["Br", "8c", 0, 0.2378, 0.2494], ["Br", "8d", 0.2439, 0, 0.2508], ["Cl", "4a", 0, 0, 0.021]], "relaxed_in": "r²SCAN+U+rVV10 (U = 2.7 eV on Mo)", "starting_structure": "a calculated one from the Alexandria database"}, "values": {"neel_temperature_K": 7.4, "mean_field_temperature_K": 10, "curie_weiss_temperature_K": -14, "model_keeps_the_order": true, "magnon_bandwidth_meV": 3.1, "fastest_magnon_speed_km_per_s": 2.6, "slowest_magnon_speed_km_per_s": 1.3, "mean_spins_with_what_they_induce_μB": {"Mo": 2.0}, "chief_couplings": [{"pair": "Mo–Mo", "distance_Å": 7.39, "neighbours": 4, "spins": "parallel", "J_meV": -0.13}, {"pair": "Mo–Mo", "distance_Å": 7.56, "neighbours": 4, "spins": "opposed", "J_meV": -0.45}, {"pair": "Mo–Mo", "distance_Å": 7.56, "neighbours": 4, "spins": "opposed", "J_meV": -0.33}]}, "ground_state": {"method": "r²SCAN+U+rVV10", "program": "dft", "energy_above_hull_meV_per_atom": 2, "magnetic_order": "antiferromagnetic"}, "notes_on_the_results": {"notes": ["They are fitted to E = −Σ J e·e over pairs of unit vectors, so a positive J favours parallel spins. There are 3 couplings, out to 7.6 Å, which take in those of longer bonds. The fit misses the energies by 0.01 meV per spin, where those energies span 3.1 meV per spin.", "All of one atom's couplings add up to: Mo +2.62 meV. In such a sum each counts as positive where it favours this order. In the model, parallel spins lie 3.1 meV per spin above this order, with the structure held.", "In the model this order is stable against every small turn, so no spiral, canting or other order lies lower.", "The remaining notes are on the crystal's structure and ground state.", "The crystal's relaxation began in space group I4mm with 9 atoms in the primitive cell, and didn't keep that symmetry.", "The gap in r²SCAN+U+rVV10 may be too narrow, but a U on Mo or W can also open a gap in a crystal that is really a metal."]}, "run_times": {"this_property": ["r²SCAN+U+rVV10 single point, 11 runs (spin-polarised): from 24 s (18 atoms, 36 k-points) to 1.9 min (36 atoms, 3×3×3 k-mesh) on 16 vCPUs (Intel Xeon), summing to 12 min.", "UppASD, classical Heisenberg Monte Carlo temperature scan with the model's ground state and spin waves (2 spins and 12 couplings per cell, supercells of some thousands of spins): 21 s on 16 vCPUs (AMD EPYC).", "Together these used 3.4 vCPU-hours."]}}